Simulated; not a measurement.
{"conductor": "Ir (fcc)", "boundary": "Σ3 (331)/(5 5 11)[1-10] asymmetric tilt boundary", "disorientation_deg": 60.0, "series": ["The resistance of grain boundaries in Ir (fcc): the misorientation of the (111) twin, on other planes through [1-10]", "The resistance of the Σ3 (331)/(5 5 11)[1-10] asymmetric tilt boundary in cubic conductors"], "method": "Landauer transmission at zero bias between two semi-infinite perfect crystals, from plane-wave PAW DFT in our DFT code, in r²SCAN, PBEsol, LAK (the meta-GGA of Lebeda, Aschebrock and Kümmel) and PBEsol+SOC (with spin–orbit coupling), all on one structure. The junction's potential comes from a slab of 173 atoms, with about 15 Å or more of each crystal, k-points that span 38 Å or more, a Gaussian smearing of 0.1 eV and no search for lower electronic states. Each crystal's potential comes from a bulk run of its own. The plane waves fade out smoothly around 570 eV in r²SCAN, 330 eV in PBEsol, 570 eV in LAK and 330 eV in PBEsol+SOC. The conductance per area, G, is averaged over the electrons' energies at 300 K, with the atoms at rest, and is summed over 330 inequivalent k-points in r²SCAN, which the program refined. With G₁ and G₂ the perfect crystals' ballistic conductances, the specific resistance is 1/G − (1/G₁ + 1/G₂)/2, a formula that takes the arriving electrons' directions to be randomised. 1 fΩ m² is 10⁻¹⁵ Ω m². In r²SCAN, PBEsol, LAK and PBEsol+SOC we left out the program's second self-consistent run, at 300 K and on refined k-points.", "structure_found_by": "The clean boundary is flat, ordered and at 0 K. 696 trials on interatomic potentials, ranked by the learned potential PET-MAD, proposed its forms. r²SCAN relaxed the best in a periodic bicrystal, whose boundaries are about 15 Å apart, and this is the lowest that ended soundly, or the simplest that ties with it. It was then set between two perfect crystals at r²SCAN's lattice, which were held at the offset of that bicrystal's grains, and r²SCAN relaxed the 21 Å between them again, in a slab with about 7 Å or more of each.", "tests": "On 15 ordered grain boundaries in 11 conductors, 25 Å of each crystal in the slab changed the resistance by at most 0.5%. Relaxing a region about 10 Å thicker around each of those boundaries changed its resistance by at most 2%. As a second code, SIESTA with TBtrans repeated 200 of our smaller ordered boundaries in PBEsol, on the same structures and by the same formula. Of those, 95 had a guest, and 183 were drawn at random. It gave no result on 2 more. Our DFT code's whole resistance differed from SIESTA's by a median 1.3%, and by at most 20%.", "lab_check": "This method missed its lab check. As a share of what measured polycrystals show for each boundary crossed, which is itself uncertain by up to twofold, the median resistance of clean coincidence boundaries was about 90% in Al, 20% in Cu and 20% in Ni. Against less certain measurements it was about 50% in Au and 80% in Mo. Aluminium's coherent twin resisted 9 times as much as in its one measurement, in each of two programs. Earlier studies by this method missed too, as real boundaries in bulk metals resisted more than the calculated ones.", "doubts": ["Some of these results are doubtful; see the notes after them."], "results": {"r²SCAN": {"specific_resistance_fOhm_m2": 0.257, "conductance_per_fOhm_m2": 1.318, "perfect_crystal's_ballistic_conductance_per_fOhm_m2": {"lower grain": 1.98, "upper grain": 2.0}, "percent_of_channels_reflected": {"lower grain": 33.4, "upper grain": 34.2}, "percent_that_must_reflect_for_want_of_a_channel_at_the_same_wavevector_of_this_cell": {"lower grain": 3.0, "upper grain": 4.0}, "program's_estimate_of_the_k_sum's_error_in_the_conductance_percent": 0.8}, "PBEsol": {"specific_resistance_fOhm_m2": 0.253, "conductance_per_fOhm_m2": 1.333, "perfect_crystal's_ballistic_conductance_per_fOhm_m2": {"lower grain": 2.0, "upper grain": 2.02}, "percent_of_channels_reflected": {"lower grain": 33.4, "upper grain": 34.2}, "percent_that_must_reflect_for_want_of_a_channel_at_the_same_wavevector_of_this_cell": {"lower grain": 4.0, "upper grain": 5.0}, "program's_estimate_of_the_k_sum's_error_in_the_conductance_percent": 0.8}, "LAK": {"specific_resistance_fOhm_m2": 0.265, "conductance_per_fOhm_m2": 1.29, "perfect_crystal's_ballistic_conductance_per_fOhm_m2": {"lower grain": 1.95, "upper grain": 1.97}, "percent_of_channels_reflected": {"lower grain": 33.8, "upper grain": 34.6}, "percent_that_must_reflect_for_want_of_a_channel_at_the_same_wavevector_of_this_cell": {"lower grain": 3.0, "upper grain": 4.0}, "program's_estimate_of_the_k_sum's_error_in_the_conductance_percent": 0.8}, "PBEsol+SOC": {"specific_resistance_fOhm_m2": 0.293, "conductance_per_fOhm_m2": 1.222, "perfect_crystal's_ballistic_conductance_per_fOhm_m2": {"lower grain": 1.9, "upper grain": 1.91}, "percent_of_channels_reflected": {"lower grain": 35.6, "upper grain": 36.1}, "percent_that_must_reflect_for_want_of_a_channel_at_the_same_wavevector_of_this_cell": {"lower grain": 4.0, "upper grain": 5.0}, "program's_estimate_of_the_k_sum's_error_in_the_conductance_percent": 0.9}}, "range_across_methods_as_percent_of_their_mean": 14.9, "resistivity_that_one_such_boundary_across_a_line_every_10_nm_would_add_uOhm_cm": {"r²SCAN": 2.57, "PBEsol": 2.53, "LAK": 2.65, "PBEsol+SOC": 2.93}, "copper_calculated_likewise": {"boundary": "Σ3 (331)/(5 5 11)[1-10] asymmetric tilt boundary", "specific_resistance_fOhm_m2": {"r²SCAN": 0.0954, "PBEsol": 0.0946, "LAK": 0.0989}, "this_boundary's_over_that": {"r²SCAN": 2.7, "PBEsol": 2.7, "LAK": 2.7}}, "the_boundary": {"about": "In r²SCAN, for the clean boundary in the periodic bicrystal. A bond joins atoms within 3.28 Å. An atom is disturbed if its neighbours lie, as a root mean square, over a tenth of the shortest bond from their places in either grain.", "lattice_constants_A": [3.845, 3.845, 3.845], "energy_J_m2": 0.857, "excess_volume_A3_per_A2": 0.17, "repeat's_area_A2": 48.3, "the_boundary's_plane_is": "no mirror or glide plane", "disturbed_atoms_per_nm2": 24.8, "net_bonds_missing_per_nm2": 8.3, "shortest_distances_A": {"bicrystal": {"Ir–Ir": 2.6}, "bulk": {"Ir–Ir": 2.72}}}, "its_electrons": {"method": "r²SCAN", "percent_reflected_at_0.15_eV_below_the_Fermi_level_at_it_and_0.15_eV_above": [35, 34, 34], "least_and_most_Bader_charge_e": {"between_the_crystals": {"Ir": [-0.04, 0.05]}, "in_the_lower_crystal": {"Ir": 0.0}}}, "structure": {"repeat_in_the_plane_A": [[2.7188, 0.0, 0.0], [1.3594, 17.7765, 0.0]], "lower_crystal": {"fills_the_heights_below_A": 4.957, "vectors_A": [[-2.7188, 0.0, 0.0], [-1.3594, -5.9255, 0.0], [1.3594, 2.1831, 0.8821]], "atoms_A": [["Ir", 0.68, 8.888, 8.044]]}, "atoms_between_A": [["Ir", 2.039, 2.332, 5.392], ["Ir", 2.039, 14.197, 5.402], ["Ir", 0.68, 8.266, 5.39], ["Ir", 0.68, 4.513, 6.274], ["Ir", 3.399, 16.377, 6.304], ["Ir", 2.039, 10.454, 6.278], ["Ir", 2.039, 6.704, 7.144], ["Ir", 0.68, 0.776, 7.16], ["Ir", 3.399, 12.64, 7.161], ["Ir", 2.039, 2.955, 8.033], ["Ir", 0.68, 8.894, 8.029], ["Ir", 2.039, 14.819, 8.066], ["Ir", 0.68, 5.144, 8.911], ["Ir", 2.039, 11.08, 8.923], ["Ir", 3.399, 16.996, 8.959], ["Ir", 0.68, 1.393, 9.816], ["Ir", 2.039, 7.335, 9.79], ["Ir", 3.399, 13.259, 9.813], ["Ir", 2.039, 3.577, 10.656], ["Ir", 3.399, 9.523, 10.68], ["Ir", 2.039, 15.44, 10.752], ["Ir", 0.68, 5.762, 11.521], ["Ir", 2.039, 11.727, 11.577], ["Ir", 3.399, 17.597, 11.622], ["Ir", 0.68, 1.97, 12.414], ["Ir", 2.039, 7.949, 12.411], ["Ir", 3.399, 13.918, 12.495], ["Ir", 2.039, 4.161, 13.274], ["Ir", 3.399, 10.137, 13.306], ["Ir", 2.039, 16.152, 13.511], ["Ir", 0.68, 6.331, 14.147], ["Ir", 2.039, 12.319, 14.202], ["Ir", 2.039, 1.756, 14.662], ["Ir", 2.039, 8.487, 15.038], ["Ir", 3.399, 14.522, 15.122], ["Ir", 0.68, 3.922, 15.583], ["Ir", 3.399, 17.153, 15.874], ["Ir", 3.399, 10.653, 15.927], ["Ir", 2.039, 6.097, 16.471], ["Ir", 2.039, 12.832, 16.808], ["Ir", 0.68, 1.557, 16.957], ["Ir", 0.68, 8.298, 17.367], ["Ir", 3.399, 14.968, 17.689], ["Ir", 2.039, 3.786, 17.905], ["Ir", 2.039, 10.479, 18.258], ["Ir", 2.039, 17.125, 18.394], ["Ir", 0.68, 5.984, 18.802], ["Ir", 3.399, 12.655, 19.136], ["Ir", 2.039, 1.522, 19.353], ["Ir", 2.039, 8.173, 19.693], ["Ir", 2.039, 14.845, 19.988], ["Ir", 0.68, 3.7, 20.261], ["Ir", 3.399, 10.359, 20.583], ["Ir", 3.399, 17.027, 20.807], ["Ir", 2.039, 5.885, 21.154], ["Ir", 2.039, 12.545, 21.466], ["Ir", 0.68, 1.42, 21.713], ["Ir", 0.68, 8.068, 22.042], ["Ir", 3.399, 14.731, 22.326], ["Ir", 2.039, 3.598, 22.617], ["Ir", 2.039, 10.254, 22.926], ["Ir", 2.039, 16.91, 23.18], ["Ir", 0.68, 5.779, 23.504], ["Ir", 3.399, 12.441, 23.809], ["Ir", 2.039, 1.311, 24.078], ["Ir", 2.039, 7.964, 24.392], ["Ir", 2.039, 14.623, 24.682], ["Ir", 0.68, 3.489, 24.972], ["Ir", 3.399, 10.148, 25.272], ["Ir", 3.399, 16.802, 25.548], ["Ir", 2.039, 5.674, 25.852]], "upper_crystal": {"fills_the_heights_above_A": 26.004, "vectors_A": [[2.7188, 0.0, 0.0], [-1.3594, 17.7765, 0.0], [0.0, 6.6532, 0.294]], "atoms_A": [["Ir", 2.039, 10.256, 22.917]]}}, "notes_on_the_results": {"doubts": ["In the transmission's longer slab r²SCAN leaves a force of 0.10 eV/Å on a relaxed atom."]}, "run_times": ["r²SCAN relaxation between two leads, in our DFT code (119 atoms): 418 s on 32 vCPUs (Intel Xeon).", "r²SCAN transmission in our DFT code (173 atoms): 3,946 s on 32 vCPUs (Intel Xeon).", "PBEsol transmission in our DFT code (173 atoms): 3,377 s on 32 vCPUs (Intel Xeon).", "LAK transmission in our DFT code (173 atoms): 2,145 s on 32 vCPUs (AMD EPYC).", "PBEsol+SOC transmission in our DFT code (173 atoms): 1,052 s on one H100."]}